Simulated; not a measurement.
{"series": "H in the O vacancy → the vacancy + H on a nearby anion, in a cell of charge +1, at the vacancy that O95 leaves in a stack of amorphous Al₂O₃ on amorphous InGa₃Zn₂O₈, and in stacks made from the same glass, by the channel's share of In among In and Ga", "what_changes": "the channel's share of In among In and Ga, and with it the glass's own bonds and built-in field, as it rearranged when its cations were replaced. So a change between members is partly an accident of this small cell, and needn't have the sign of the mean over a film", "about": "These values are gathered from the members' own records, and the series may have further members that aren't given here. A pair of members is compared in the methods that have both. The methods disagree on it if two put it in opposite orders, each by more than any stated margin, and it's otherwise too close to tell if one is within that margin. Signs are counted likewise. A percentage is null where the mean size is within the margin. Agreement between methods doesn't show that they're right.", "quantities": [{"quantity": "the barrier from the start, in eV", "methods_and_checks": ["Plane-wave PAW DFT, with waves that fade out about a cutoff of 510 eV and end at 561, the one k-point (¼, ¼, ¼) and 0.01 eV of Gaussian smearing. A learned potential proposed each route, and r²SCAN and HSE06 each relaxed its ends and its elastic band, unless a member's note says otherwise. The other hybrids are single points on HSE06's path, and the other functionals on r²SCAN's. Each member has its own lowest route, so the partner atoms can differ, as well as what the series changes. A route has a start and an end. Each is this route's own local minimum, with the reactants or the products side by side, and their lowest form can lie well under it. Against 10 measured activation energies of H₂'s reaction with dangling bonds and of the H's loss, with zero-point terms, HSE06 was 0.35 eV off on average (16% of their size). That missed our marks, but beat predicting no change between like cases. The others' mean misses were: HISS 0.36 eV (17%), r²SCAN 0.39 eV (18%). At the Si and Ge of a channel, its barriers counted from H₂ in the gas were on average 0.33 eV too low (21%), and its energies to free an H atom 0.48 eV too high (18%). Some of the measured barriers count from H₂ dissolved in the oxide, which could move that first error by 0.1 eV (6%) either way. Those are all in Si, SiGe, SiC or SiO₂, and no other material's, passivant's or step's energy was checked."], "members": [{"member": "25%: a vacancy of O, with amorphous InGa₃Zn₂O₈", "note": "In HSE06 the path passes a well of at least 0.41 eV, so it is more than one step, and only one of its tops was climbed. In r²SCAN the program warned that an end may lie above its minimum, which would make the barrier from it too low. In r²SCAN the path passes a well of at least 0.40 eV, so it is more than one step, and only one of its tops was climbed. In r²SCAN the path dips at least 0.07 eV under its end on that side of the top, so the barrier from that dip is higher. In r²SCAN another route's end, with the products placed otherwise, lies 0.12 eV under this one's, so the barrier from there is that much higher. The two paths differ in whether Ga29–O64 changes, so some of the functionals' spread may come from that.", "HSE06": 1.35, "HISS": 1.66, "r²SCAN": 1.24}, {"member": "50%: a vacancy of O, with amorphous InGaZnO₄", "HSE06": 1.6, "HISS": 1.95, "r²SCAN": 1.54}, {"member": "75%: a vacancy of O, with amorphous In₃GaZn₂O₈", "note": "In r²SCAN the program warned that an end may lie above its minimum, which would make the barrier from it too low. The two paths differ in whether In38–O132 and Zn43–O104 change, so some of the functionals' spread may come from that.", "HSE06": 0.87, "HISS": 1.21, "r²SCAN": 0.69}], "agreement": {"margin": 0.05, "all methods": {"on_each_member's_sign": {"agree": 3, "disagree": 0}, "on_each_pair's_order": {"agree": 3, "disagree": 0}}, "HISS against HSE06": {"on_each_member's_sign": {"agree": 3, "disagree": 0}, "on_each_pair's_order": {"agree": 3, "disagree": 0}, "mean_difference": 0.333, "mean_absolute_difference_as_percent_of_the_mean_size": 26.2, "mean_absolute_difference_in_changes_between_members_as_percent_of_their_mean_size": 5.5}, "r²SCAN against HSE06": {"on_each_member's_sign": {"agree": 3, "disagree": 0}, "on_each_pair's_order": {"agree": 3, "disagree": 0}, "mean_difference": -0.117, "mean_absolute_difference_as_percent_of_the_mean_size": 9.2, "mean_absolute_difference_in_changes_between_members_as_percent_of_their_mean_size": 16.4}}}, {"quantity": "the reverse barrier, in eV", "methods_and_checks": ["Plane-wave PAW DFT, with waves that fade out about a cutoff of 510 eV and end at 561, the one k-point (¼, ¼, ¼) and 0.01 eV of Gaussian smearing. A learned potential proposed each route, and r²SCAN and HSE06 each relaxed its ends and its elastic band, unless a member's note says otherwise. The other hybrids are single points on HSE06's path, and the other functionals on r²SCAN's. Each member has its own lowest route, so the partner atoms can differ, as well as what the series changes. A route has a start and an end. Each is this route's own local minimum, with the reactants or the products side by side, and their lowest form can lie well under it. Against 10 measured activation energies of H₂'s reaction with dangling bonds and of the H's loss, with zero-point terms, HSE06 was 0.35 eV off on average (16% of their size). That missed our marks, but beat predicting no change between like cases. The others' mean misses were: HISS 0.36 eV (17%), r²SCAN 0.39 eV (18%). At the Si and Ge of a channel, its barriers counted from H₂ in the gas were on average 0.33 eV too low (21%), and its energies to free an H atom 0.48 eV too high (18%). Some of the measured barriers count from H₂ dissolved in the oxide, which could move that first error by 0.1 eV (6%) either way. Those are all in Si, SiGe, SiC or SiO₂, and no other material's, passivant's or step's energy was checked."], "members": [{"member": "25%: a vacancy of O, with amorphous InGa₃Zn₂O₈", "note": "In HSE06 the path passes a well of at least 0.41 eV, so it is more than one step, and only one of its tops was climbed. In r²SCAN the program warned that an end may lie above its minimum, which would make the barrier from it too low. In r²SCAN the path passes a well of at least 0.40 eV, so it is more than one step, and only one of its tops was climbed. In r²SCAN the path dips at least 0.07 eV under its end on that side of the top, so the barrier from that dip is higher. In r²SCAN another route's end, with the products placed otherwise, lies 0.12 eV under this one's, so the barrier from there is that much higher. The two paths differ in whether Ga29–O64 changes, so some of the functionals' spread may come from that.", "HSE06": 1.7, "HISS": 1.85, "r²SCAN": 1.54}, {"member": "50%: a vacancy of O, with amorphous InGaZnO₄", "HSE06": 1.47, "HISS": 1.51, "r²SCAN": 1.35}], "agreement": {"margin": 0.05, "all methods": {"on_each_member's_sign": {"agree": 2, "disagree": 0}, "on_each_pair's_order": {"agree": 1, "disagree": 0}}, "HISS against HSE06": {"on_each_member's_sign": {"agree": 2, "disagree": 0}, "on_each_pair's_order": {"agree": 1, "disagree": 0}, "mean_difference": 0.095, "mean_absolute_difference_as_percent_of_the_mean_size": 6.0, "mean_absolute_difference_in_changes_between_members_as_percent_of_their_mean_size": 47.8}, "r²SCAN against HSE06": {"on_each_member's_sign": {"agree": 2, "disagree": 0}, "on_each_pair's_order": {"agree": 1, "disagree": 0}, "mean_difference": -0.14, "mean_absolute_difference_as_percent_of_the_mean_size": 8.8, "mean_absolute_difference_in_changes_between_members_as_percent_of_their_mean_size": 17.4}}}, {"quantity": "the reaction energy, in eV", "methods_and_checks": ["Plane-wave PAW DFT, with waves that fade out about a cutoff of 510 eV and end at 561, the one k-point (¼, ¼, ¼) and 0.01 eV of Gaussian smearing. A learned potential proposed each route, and r²SCAN and HSE06 each relaxed its ends and its elastic band, unless a member's note says otherwise. The other hybrids are single points on HSE06's path, and the other functionals on r²SCAN's. Each member has its own lowest route, so the partner atoms can differ, as well as what the series changes. A route has a start and an end. Each is this route's own local minimum, with the reactants or the products side by side, and their lowest form can lie well under it. Against 10 measured activation energies of H₂'s reaction with dangling bonds and of the H's loss, with zero-point terms, HSE06 was 0.35 eV off on average (16% of their size). That missed our marks, but beat predicting no change between like cases. The others' mean misses were: HISS 0.36 eV (17%), r²SCAN 0.39 eV (18%). At the Si and Ge of a channel, its barriers counted from H₂ in the gas were on average 0.33 eV too low (21%), and its energies to free an H atom 0.48 eV too high (18%). Some of the measured barriers count from H₂ dissolved in the oxide, which could move that first error by 0.1 eV (6%) either way. Those are all in Si, SiGe, SiC or SiO₂, and no other material's, passivant's or step's energy was checked."], "members": [{"member": "25%: a vacancy of O, with amorphous InGa₃Zn₂O₈", "note": "In HSE06 the path passes a well of at least 0.41 eV, so it is more than one step, and only one of its tops was climbed. In r²SCAN the program warned that an end may lie above its minimum, which would make the barrier from it too low. In r²SCAN the path passes a well of at least 0.40 eV, so it is more than one step, and only one of its tops was climbed. In r²SCAN the path dips at least 0.07 eV under its end on that side of the top, so the barrier from that dip is higher. In r²SCAN another route's end, with the products placed otherwise, lies 0.12 eV under this one's, so the barrier from there is that much higher. The two paths differ in whether Ga29–O64 changes, so some of the functionals' spread may come from that.", "HSE06": -0.34, "HISS": -0.19, "r²SCAN": -0.29}, {"member": "50%: a vacancy of O, with amorphous InGaZnO₄", "HSE06": 0.13, "HISS": 0.43, "r²SCAN": 0.19}], "agreement": {"margin": 0.05, "all methods": {"on_each_member's_sign": {"agree": 2, "disagree": 0}, "on_each_pair's_order": {"agree": 1, "disagree": 0}}, "HISS against HSE06": {"on_each_member's_sign": {"agree": 2, "disagree": 0}, "on_each_pair's_order": {"agree": 1, "disagree": 0}, "mean_difference": 0.225, "mean_absolute_difference_as_percent_of_the_mean_size": 95.7, "mean_absolute_difference_in_changes_between_members_as_percent_of_their_mean_size": 31.9}, "r²SCAN against HSE06": {"on_each_member's_sign": {"agree": 2, "disagree": 0}, "on_each_pair's_order": {"agree": 1, "disagree": 0}, "mean_difference": 0.055, "mean_absolute_difference_as_percent_of_the_mean_size": 23.4, "mean_absolute_difference_in_changes_between_members_as_percent_of_their_mean_size": 2.1}}}]}